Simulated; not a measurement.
{"formula": "Sc8P3OS3", "space_group": "R-3m", "property": "electric field gradients and quadrupole couplings", "method": {"name": "r²SCAN", "program": "dft", "known_error": "In our tests on 74 crystals, 83 quadrupole couplings of various elements lay typically 10% from the measured ones, and within 25% four times in five, though small ones can be far off."}, "notes": ["The gradients are for atoms at rest. Vzz is the tensor's principal value of largest size. A coupling is the size of eQVzz/h, for the isotope's tabulated quadrupole moment Q (Stone, IAEA, INDC(NDS)-0833, 2021). A site's number counts its element's sites in the structure's order."], "caution": "Some of these results are doubtful; see the notes after them.", "values": {"sites": {"Sc1": {"Vzz_1e21_V_per_m2": 0.3, "asymmetry": 0.0, "Vzz_axis": "along c", "isotope": "45Sc", "quadrupole_coupling_size_MHz": 1.6, "highest_NQR_line_MHz": 0.342}, "Sc2": {"Vzz_1e21_V_per_m2": 2.74, "asymmetry": 0.07, "Vzz_axis": "towards a neighbouring O", "isotope": "45Sc", "quadrupole_coupling_size_MHz": 14.6, "highest_NQR_line_MHz": 3.13}, "P": {"Vzz_1e21_V_per_m2": -0.68, "asymmetry": 0.38}, "O": {"Vzz_1e21_V_per_m2": 0.5, "asymmetry": 0.0, "isotope": "17O", "quadrupole_coupling_size_MHz": 0.31, "highest_NQR_line_MHz": 0.093}, "S": {"Vzz_1e21_V_per_m2": 1.53, "asymmetry": 0.0, "isotope": "33S", "quadrupole_coupling_size_MHz": 2.56, "highest_NQR_line_MHz": 1.28}}}, "structure": {"cell": {"a": 7.281, "c": 17.906}, "sites": [["Sc", "6c", 0, 0, 0.2471], ["Sc", "18h", 0.1547, 0.8453, 0.5755], ["P", "9d", 0.5, 0, 0.5], ["O", "3b", 0, 0, 0.5], ["S", "9e", 0.5, 0, 0]], "relaxed_in": "r²SCAN", "starting_structure": "a calculated one from the Alexandria database"}, "ground_state": {"method": "r²SCAN", "program": "dft", "energy_above_hull_meV_per_atom": 100, "magnetic_order": "none"}, "notes_on_the_results": {"notes": ["At P, O and S, a coarser mesh of k-points may change the gradient by up to a quarter, or by 0.04 × 10²¹ V/m² where it is small."]}, "run_times": {"this_property": ["r²SCAN single point with electric field gradients, 2 runs (15 atoms): 7 s (7×7×7 k-mesh) and 17 s (9×9×9 k-mesh) on 16 vCPUs (Intel Xeon)."]}}